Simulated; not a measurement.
{"formula": "K3Pd3P2", "space_group": "R-3m", "property": "Bader charges", "method": {"name": "r²SCAN, with Bader's analysis of the density", "program": "our DFT code", "known_error": "In our tests on over 100 crystals, our DFT code's and VASP's mean charges of an element differed by 0.01 e in the median, and by about 0.3 e at most, in perchlorates, where our DFT code's match a calculation with all the electrons."}, "notes": ["A Bader charge is not an oxidation state: in a salt it's usually smaller, and in an alloy it also counts how the atoms share the space.", "Our own script averages the atoms' charges, and gives any maximum of the density on a bond between two like atoms of a non-metal or metalloid to those atoms.", "Electrons between the atoms, as in an electride, count as an atom's unless the density has a maximum there."], "values": {"mean_charges_e": {"K": 0.76, "Pd": -0.27, "P": -0.74}, "mean_basin_volumes_Å3": {"K": 20.8, "Pd": 22.8, "P": 29.6}}, "structure": {"cell": {"a": 5.705, "c": 20.215}, "sites": [["K", "3a", 0, 0, 0], ["K", "6c", 0, 0, 0.4119], ["Pd", "9d", 0.5, 0, 0.5], ["P", "6c", 0, 0, 0.2488]], "relaxed_in": "r²SCAN", "starting_structure": "a calculated one, made by putting other elements into a structure from the Materials Project or the Crystallography Open Database and relaxing it with the learned potential PET-OMat"}, "ground_state": {"method": "r²SCAN", "program": "our DFT code", "energy_above_hull_meV_per_atom": 0, "magnetic_order": "none"}, "run_times": {"this_property": ["Our DFT code, r²SCAN single point with Bader charges (8 atoms, 675 k-points): 26 s on 4 vCPUs (Intel Xeon)."]}}